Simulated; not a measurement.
{"formula": "Rb2Mn3S4", "space_group": "Ibam", "property": "magnetic ground state among collinear orders", "method": {"name": "r²SCAN+rVV10", "program": "dft", "known_error": "On insulators without a U in our tests, it told rightly whether a magnet has a net moment or is an antiferromagnet in 124 of 135, missed measured ordered moments by 0.4 μB on average, and gave an order to 9 of 22 that really have none. Its competing phases and elements may have used one too. Put on one zero, their energies agreed within 0.13 meV per atom in nine of ten, but about one magnetic run in fifty ended in another state."}, "notes": ["The moments are spins alone, and a site's is that within a sphere whose radius is about 0.4 of its atom's shortest bond.", "A label such as Mn1 counts that element's sites, in the structure's order.", "Without a U, the gap in r²SCAN+rVV10 of a compound with moments on an open d shell can be several times too narrow."], "caution": "Some of these results are doubtful; see the notes after them.", "values": {"magnetic_order": "antiferromagnetic", "kind_of_order_is_decided_in_this_method": true, "net_moment_μB_per_formula_unit": 0.0, "site_moments_μB": {"Mn1": [4.07, -4.07], "Mn2": [3.94, -3.94]}, "list_of_orders": [{"order": "the ground state's order (spins opposed in all of the Mn2–Mn2 pairs at 2.88 Å, all of the Mn1–Mn2 pairs at 2.93 Å and all of the Mn1–Mn1 pairs at 6.76 Å)", "energy_meV_per_magnetic_atom": -404}, {"order": "spins opposed in all of the Mn2–Mn2 pairs at 2.88 Å, all of the Mn1–Mn2 pairs at 2.93 Å and none of the Mn1–Mn1 pairs at 6.76 Å", "energy_meV_per_magnetic_atom": -402}, {"order": "spins opposed in all of the Mn2–Mn2 pairs at 2.88 Å, half of the Mn1–Mn2 pairs at 2.93 Å and none of the Mn1–Mn1 pairs at 6.76 Å", "energy_meV_per_magnetic_atom": -361}, {"order": "parallel spins", "energy_meV_per_magnetic_atom": 0}]}, "structure": {"cell": {"a": 5.724, "b": 11.17, "c": 13.526}, "sites": [["Rb", "8j", 0.2331, 0.3797, 0], ["Mn", "4a", 0, 0, 0.25], ["Mn", "8g", 0, 0.2626, 0.25], ["S", "16k", 0.2268, 0.1325, 0.1485]], "relaxed_in": "r²SCAN+rVV10", "starting_structure": "a calculated one from the Materials Project"}, "ground_state": {"method": "r²SCAN+rVV10", "program": "dft", "energy_above_hull_meV_per_atom": 0}, "notes_on_the_results": {"notes": ["By their coarse meshes of k-points, the list's energies can be several meV off.", "Only estimates put some other structures of this formula higher, so one may still be lower. They rest partly on a stored DFT result in the DFT code's r²SCAN, shifted by a fit to the scale of the DFT code's r²SCAN+rVV10, and partly on a structure that a learned potential relaxed, and DFT didn't.", "Spins are opposed in all of the Mn2–Mn2 pairs at 2.88 Å and in all of the Mn1–Mn2 pairs at 2.93 Å.", "This is the lowest state found from 32 collinear starts. The list's distances and energies, per Mn, are from rougher runs with fewer k-points, on one structure close to the final one. With the two compared states relaxed and with the full k-points, this state lies 319 meV per Mn below parallel spins. The list leaves out further states, from −352 up."]}}